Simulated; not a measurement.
{"formula": "LaScSb", "space_group": "I4/mmm", "property": "dilute substitutional solute", "of": {"solute": "Si"}, "method": {"name": "r²SCAN+rVV10 supercell, relaxed in a fixed cell and corrected for its strain", "program": "dft", "known_error": "In pure non-magnetic metals, plain r²SCAN missed 22 measured heats of solution by 0.13 eV on average and up to 0.5, 32 changes of volume by 0.6 Å³ and up to 3.8, with transition metals' the worst, and 18 bindings with a vacancy by 0.07 eV and up to 0.2, and all three heats at saturation were 0.3 to 0.7 eV too high; no compound was checked; no magnet was checked in this functional."}, "notes": ["One atom of Si took the place of one of Sb or Sc or La in a ferromagnetic supercell of 54 atoms that repeats every 12.8 Å, and the atoms were relaxed in the fixed cell. Each of three unlike sites was calculated.", "The values leave out spin–orbit coupling.", "The remaining notes are on the crystal's structure and ground state.", "r²SCAN+rVV10 can give a metal moments that are too large, or that the real one lacks, and can choose the wrong order."], "caution": "Some of these results are doubtful; see the notes after them.", "values": {"replaces": "Sb", "heat_of_solution_from_its_element_eV": -1.95, "chemical_potential_of_the_replaced_atom_for_that_heat_from_its_element_eV": -3.01, "heat_of_solution_at_saturation_eV": 0.26, "change_of_volume_Å3_per_solute_atom": -8.7}, "structure": {"cell": {"a": 4.483, "c": 17.101}, "sites": [["La", "4e", 0, 0, 0.1767], ["Sc", "4c", 0, 0.5, 0], ["Sb", "4e", 0, 0, 0.3778]], "relaxed_in": "r²SCAN+rVV10", "starting_structure": "a calculated one from the Materials Project"}, "ground_state": {"method": "r²SCAN+rVV10", "program": "dft", "energy_above_hull_meV_per_atom": 0, "magnetic_order": "ferromagnetic"}, "notes_on_the_results": {"notes": ["Its heat of solution on Sb is −1.95 eV, counted from Si (space group Fd-3m), so dissolving it gives off heat. That is for the growth of the host that favours the solute most, with a chemical potential, counted from the element at 0 K, of −3.01 eV for Sb, in equilibrium with elemental Sc and solid La₂Sb from the Materials Project. The heat would be 0.63 eV on Sc and 2.67 eV on La, in the growth that favours each. So those differences needn't be site preferences. The Si prefers the site of Sb to that of Sc by 2.68 eV where the host is grown poorest in Sb, the site of Sb to that of Sc by 2.36 eV where it is poorest in Sc, and the site of Sb to that of Sc by 2.11 eV where it is poorest in La. At saturation the heat on Sb is 0.26 eV, with chemical potentials, counted from the elements at 0 K, of −2.20 eV for Si and −3.01 eV for Sb, in equilibrium with elemental Sc, solid Sc₅Si₃ from the Materials Project and solid La₂Sb from the Materials Project. The higher the heat at saturation, the less dissolves.", "With the Si on Sb, relaxing moves the nearest atoms: 4 Sc by 0.07 Å inwards; 5 La by 0.10 Å inwards on average. The Si ends 0.11 Å off the site, and as nearest neighbours has 4 Sc at 2.92 Å and 5 La at 3.23 to 3.48 Å. By the cell's stress and the host's bulk modulus, each atom of Si would shrink the crystal by 8.7 Å³, or 30% of a mean atom's volume. The Si has next to no moment. It changes the crystal's net moment by −0.49 μB.", "On Sc the Si would change the volume by −7.9 Å³, and has 4 Sc at 2.78 Å and 4 Sb at 3.26 Å. On La it would change the volume by −4.9 Å³, ends 1.16 Å off the site, and has 2 Sb at 2.77 Å and 1 Sc at 2.89 Å.", "No site between the atoms was calculated. Each cell was relaxed again after the Si had been pushed 0.3 Å off its place, so that no symmetry could hold it. That lowered the cell's energy by 0.19 eV for the lone Si on La, and the results above are for that form. A lower form may still have been missed. Zero-point motion and the entropy of vibrations are left out.", "The remaining notes are on the crystal's structure and ground state.", "Learned potentials relaxed some other structures of this formula and put them higher, and DFT didn't calculate them, so one may still be lower.", "Spin–orbit coupling takes the ground state's density of states at the Fermi level from 0.70 to 1.00 per eV per atom. So large a change may come from a sharp peak, and is then unreliable."]}, "run_times": {"this_property": ["Choice of a supercell: 3 s on 16 vCPUs (AMD EPYC).", "r²SCAN+rVV10 single point, 7 runs (spin-polarised): from 13 s (6 atoms, 1,125 k-points) to 22 min (54 atoms, 5×5×5 k-mesh) on 16 vCPUs (AMD EPYC), summing to 48 min.", "r²SCAN+rVV10 relaxation in a fixed cell, 10 runs (54 atoms, 16 k-points, spin-polarised): from 85 s (4 steps) to 7.4 min (8 steps) on 16 vCPUs (AMD EPYC), summing to 36 min.", "Together these used 22 vCPU-hours.", "Its runs, timed or not, include those on the perfect crystal, but not any shared ones behind its elements' energies and its competing phases."]}}